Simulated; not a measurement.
{"formula": "CdAl4Sb4S", "space_group": "R3m", "property": "electronic permittivity and Born charges", "method": {"name": "HSE06 perturbation theory, with the ions held, on the structure from r²SCAN+rVV10", "program": "dft", "known_error": "In our tests of HSE06 on 19 crystals without moments, the electronic permittivity was typically 2% from the measured one, and at worst 35% too low."}, "notes": ["Those differ slightly, which adds to the error of any difference between the runs, and can by itself fail a check.", "The structure's stability wasn't tested in HSE06.", "The values leave out spin–orbit coupling.", "The remaining notes are on the crystal's structure and ground state.", "Without spin–orbit coupling, a narrow gap in r²SCAN+rVV10 of a compound of Sb, Te, Hg or Tl can be too wide as well as too narrow.", "With spin–orbit coupling a gap in r²SCAN+rVV10 is usually too narrow, so it needn't be nearer the real one than the gap without."], "caution": "Some of these results are doubtful; see the notes after them.", "structure": {"cell": {"a": 4.325, "c": 52.529}, "sites": [["Cd", "3a", 0, 0, 0], ["Al", "3a", 0, 0, 0.1961], ["Al", "3a", 0, 0, 0.3936], ["Al", "3a", 0, 0, 0.5973], ["Al", "3a", 0, 0, 0.7948], ["Sb", "3a", 0, 0, 0.1452], ["Sb", "3a", 0, 0, 0.5465], ["Sb", "3a", 0, 0, 0.744], ["Sb", "3a", 0, 0, 0.9475], ["S", "3a", 0, 0, 0.3504]], "relaxed_in": "r²SCAN+rVV10", "starting_structure": "a calculated one, made by putting other elements into a structure from the Materials Project or the Crystallography Open Database and relaxing it with the learned potential PET-OMat"}, "values": {"electronic_permittivity": null, "refractive_index": null, "principal_refractive_indices": null, "birefringence": null, "reflectance_below_the_gap": null, "electronic_polarisability_Å3_per_formula_unit": null, "electronic_permittivity_tensor": null, "born_charges_e": null}, "ground_state": {"method": "r²SCAN+rVV10", "program": "dft", "energy_above_hull_meV_per_atom": 16, "magnetic_order": "none"}, "notes_on_the_results": {"notes": ["The numbers that follow are only as calculated, and are too unsure to count as results. The response to a field didn't converge with the k-points of our usual mesh, and a run on a finer one gave no result.", "Electronic permittivity ε∞, with the ions held: 8.25 in the plane of a and b and 8.08 along c, with a mean of 8.20. Well below the gap and above the vibrations, the mean gives a refractive index of 2.863, and the birefringence is 0.030, with the lower index for a field along c.", "Born charges in e, as means over directions, with their range over an element's sites: Cd +2.29, Al +1.73 to +2.37, Sb −1.88 to −1.71, S −2.86.", "Where the gap without exact exchange is narrow or closed, as it is here, HSE06's electronic permittivity can be far off."]}, "run_times": {"this_property": ["HSE06 single point (10 atoms, 25 k-points): 15 s on 16 vCPUs (AMD EPYC).", "HSE06 DFPT permittivity and Born charges with their ground state (10 atoms, 25 k-points): 6.8 min on 32 vCPUs (AMD EPYC).", "r²SCAN DFPT permittivity and Born charges with their ground state (10 atoms, 25 k-points): 70 s on 4 vCPUs (AMD EPYC).", "r²SCAN DFPT permittivity and Born charges with their ground state (10 atoms, 100 k-points, 200-point k-mesh for the density and further k-points of its own for the field's response): 58 s on 16 vCPUs (AMD EPYC).", "HSE06 DFPT permittivity and Born charges with their ground state, unfinished (10 atoms, 128 k-points): 10 h on 32 vCPUs (AMD EPYC).", "Together these used 324 vCPU-hours."]}}